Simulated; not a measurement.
{"formula": "BiMgTaO5", "space_group": "Pbca", "property": "refractive index and optical absorption", "method": {"name": "r²SCAN by independent particles, moved to HSE06's gap, without excitons, local fields, phonons or spin–orbit coupling", "program": "dft", "known_error": "In our tests on 54 crystals with direct gaps over 1.2 eV, it missed the refractive index measured below the gap by 3% on average, while Abbe numbers were about a quarter too high, and absorption near the edge was often only half the measured."}, "notes": ["If p, d or f levels of Bi form a band edge, spin–orbit coupling mixes them, which can brighten a weak or forbidden transition, though not one that parity forbids, and can shrink the spread between polarisations.", "The onsets share the error of HSE06's gap. In our tests on 35 oxides of early transition metals to which it gave over 4 eV, HSE06's gap was always wider than the measured one, mostly an edge of absorption, by 1.0 eV on average.", "Coordinates of k are in the reciprocal axes of the conventional cell.", "The remaining notes are on the crystal's structure and ground state.", "With spin–orbit coupling a gap in r²SCAN is usually too narrow, so it needn't be nearer the real one than the gap without."], "caution": "Some of these results are doubtful; see the notes after them.", "values": {"refractive_index_at_long_wavelengths": 2.15, "electronic_permittivity": 4.62, "refractive_index_at_589_nm": 2.21, "refractive_index_at_589_nm_by_polarisation": {"along a": 2.22, "along b": 2.22, "along c": 2.19}, "birefringence_at_long_wavelengths": 0.02, "birefringence_at_589_nm": 0.028, "abbe_number": 26, "onset_of_direct_absorption_at_1_per_μm_eV": 4.62, "onset_above_band_gap_eV": 0.29, "onset_of_direct_absorption_at_10_per_μm_eV": 4.84, "direct_absorption_at_589_nm_per_μm": 0, "efficiency_of_an_ideal_solar_cell_0.5_μm_thick_by_direct_absorption_percent": 0.0}, "structure": {"cell": {"a": 5.299, "b": 15.627, "c": 9.892}, "sites": [["Bi", "8c", 0.0732, 0.249, 0.1355], ["Mg", "8c", 0.0141, 0.0828, 0.3478], ["Ta", "8c", 0.0708, 0.0638, 0.8832], ["O", "8c", 0.0487, 0.6726, 0.6928], ["O", "8c", 0.1778, 0.5509, 0.4757], ["O", "8c", 0.1876, 0.6219, 0.989], ["O", "8c", 0.2219, 0.6698, 0.273], ["O", "8c", 0.2285, 0.5081, 0.7385]], "relaxed_in": "r²SCAN", "starting_structure": "a calculated one from the Alexandria database"}, "ground_state": {"method": "r²SCAN", "program": "dft", "energy_above_hull_meV_per_atom": 41, "magnetic_order": "none"}, "notes_on_the_results": {"notes": ["Every transition is moved up by 0.74 eV, which makes the least direct gap 4.45 eV, as in HSE06. The band gap in HSE06 is 4.33 eV, and without phonons nothing is absorbed between the two.", "The transition across r²SCAN's least direct gap, at a point near k = (0.06, 0.18, 0), is forbidden or nearly so: its Kane energy 2|p|²/m is under 0.01 eV. The first transition at that point whose mean Kane energy is 1 eV or more lies 0.56 eV higher.", "Some polarisation reaches 1 per μm at 4.60 eV, and at 4.71 eV all of them do, a spread of 0.11 eV. By axis, it is first reached at 4.65 eV along a, 4.60 eV along b and 4.71 eV along c.", "Up to 11 eV, the mean ε₂, smoothed by 0.1 eV, has a peak of 7.1 at 7.0 eV.", "Spin–orbit coupling, which is left out, narrows the least direct gap by 0.36 eV, and may move the onsets by as much.", "The remaining notes are on the crystal's structure and ground state.", "Learned potentials relaxed some other structures of this formula and put them higher, and DFT didn't calculate them, so one may still be lower.", "The ground state's band edges weren't searched for again with spin–orbit coupling, so its gap with that may be too wide.", "Without spin–orbit coupling, a wide gap in r²SCAN of an oxide of Bi is typically within about 10% of the measured edge of absorption."]}, "run_times": {"this_property": ["HSE06 single point with band energies (64 atoms, 6 k-points, bands at 8 k-points): 72 s on 32 vCPUs (Intel Xeon).", "r²SCAN single point with independent-particle optics (64 atoms, 30 k-points, 492 bands, k·p interpolation between the k-points): 2.7 min on 16 vCPUs (Intel Xeon).", "r²SCAN single point with independent-particle optics (64 atoms, 30 k-points, 1 k-point for the optics, 146 empty bands): 60 s on 16 vCPUs (Intel Xeon).", "Together these used 97 vCPU-minutes."]}}